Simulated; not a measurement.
{"material": "amorphous SiO₂/largely crystalline HfO₂ with an oxide layer of 75% Nb and 25% Ga", "family": "dipole layers between amorphous silica and largely crystalline hafnia", "design": {"dopant": "Ga", "codopant": "Nb", "share": 75}, "added_cations_1e14_per_cm2": {"Ga": 1.81, "Nb": 5.44}, "method": "Learned potentials made this structure. NEP89 quenched the two films, and PET-MAD relaxed them, and then, with every mass set to 25 u, melted the middle of the stack at 5000 K, held it at 3200 K for 4.5 ps, cooled it to 1400 K in 9 ps and then to 100 K, and relaxed it. r²SCAN at 500 eV (PAW, Γ point, dipole correction) then relaxed it for up to 12 steps, towards 0.12 eV/Å. Atoms tagged 0 stayed where the potentials put them, and those tagged 2 moved as one body. The undoped stacks' and crystalline oxides' values were calculated beforehand in the DFT code, with the same PAW files. A threshold shift is the vacuum step of a blank, which is the same stack with a layer of HfO₂, less this stack's.", "check_against_measurements": "This method missed its check: for six elements, differences between mean shifts were 0.32 V off, where 0.25 was allowed and predicting no change gives 0.44. That supports a large change's direction, and not its size. The other quantities are unchecked. No measured shift was compared for Ga. No measured shift was compared for Nb.", "limits": "There is no silicon channel, gate metal or fixed charge, and the layer was put at the interface by hand. The potentials have no explicit long-range electrostatics. PET-MAD's energies favour large dipoles more than r²SCAN's do, so it probably exaggerates differences between layers. The slab's free faces can set its gap. The melt's height is fixed by an assumed volume for each oxide, which the added thickness mostly repeats.", "note": "This is one small glass. Its step scatters from glass to glass by 0.6 to 1.2 V, depending on the layer, so only the mean of many is a prediction. A state's shares are as the DFT code divides it among the atoms, and another division would give other shares.", "zero_of_the_shifts": "The blank only adds HfO₂ to HfO₂, which should shift nothing, yet its vacuum step lies 0.26 ± 0.05 V from that of the stack with no layer, for an unknown cause. So the zero of these shifts is unsure by about that much, and those from the blank were mostly more negative than the measured ones. This layer's mean shift is negative from the blank and positive from the stack with no layer, so the calculation doesn't show which way it moves a threshold.", "threshold_shift_of_all_cells_V": {"mean": -0.053, "standard_error": 0.064, "cells": 125, "mean_from_the_stack_with_no_layer": 0.201}, "r2SCAN": {"vacuum_step_hafnia_less_silica_eV": -0.622, "slab_gap_eV": 3.243, "highest_filled_state_shares": {"O": 0.95, "Si": 0.0, "Hf": 0.05, "Nb": 0.0, "Ga": 0.0}, "lowest_empty_state_shares": {"O": 0.32, "Si": 0.02, "Hf": 0.01, "Nb": 0.63, "Ga": 0.02}, "threshold_shift_V": -0.806, "largest_force_left_eV_per_angstrom": 0.12, "dopants": {"Ga": {"effective_coordination_number": 3.87, "oxygen_bond_angstrom": 1.829, "share_of_its_oxygens_on_Si": 0.25, "share_of_its_oxygens_on_Hf": 0.75}, "Nb": {"effective_coordination_number": 4.97, "oxygen_bond_angstrom": 1.932, "share_of_its_oxygens_on_Si": 0.33, "share_of_its_oxygens_on_Hf": 0.63}}, "Si_O_Si_bridges": 41, "oxygens_on_one_Si": 14, "O_O_bonds": 0}, "structure_from_the_learned_potentials": {"cell_angstrom": [10.5, 10.5, 30.0], "elements": "O Si Si Si O O O Si O O O Si Si O Si O Si Si Si O Si O O Si O O O Si Si O O O O O Si O O Si O O Si O O O O Si O O Si O O O O Si O Si O O O Si Si O O Si O O O O O O O O O O O O O O O Hf O O O Hf O O O Hf O O Hf O Hf O O O O Hf O O O Hf O O Hf O O Hf Hf Hf O O O Hf O Hf O O O O O Hf Hf Hf Hf O O O Hf Hf O O Hf O O O Hf Hf Hf O Hf O O O O O Nb O Nb O O Nb O Ga O O O O O Nb O Nb O O O O O O Ga Nb", "tags": "00111100000110111001000110100110001110100111110011010100111110001101111012212111111212121221211121122221122121122121221212122111122212221121222111111111111111111111111111", "positions_angstrom": [[3.377, 3.662, 6.07], [4.443, 4.417, 7.054], [7.187, 6.503, 9.234], [10.286, 5.311, 15.682], [5.88, 5.844, 12.696], [1.364, 7.034, 13.093], [4.053, 10.207, 8.519], [3.452, 9.07, 7.516], [10.32, 10.194, 5.884], [0.429, 7.787, 7.167], [9.6, 4.135, 7.382], [2.032, 0.354, 11.539], [4.493, 0.393, 9.894], [0.727, 4.237, 5.426], [6.23, 3.366, 14.65], [10.402, 2.248, 12.379], [1.194, 8.577, 13.69], [1.226, 7.245, 8.515], [0.24, 4.218, 8.5], [1.025, 4.471, 12.53], [5.361, 7.169, 6.998], [0.87, 9.965, 8.339], [9.397, 2.346, 5.393], [9.618, 7.656, 10.676], [0.907, 0.776, 10.358], [4.699, 8.564, 6.612], [8.225, 3.578, 11.959], [9.644, 3.925, 5.795], [10.428, 0.563, 9.014], [1.525, 9.731, 12.607], [8.892, 0.275, 9.557], [4.219, 6.012, 6.931], [7.773, 5.666, 8.026], [6.551, 6.678, 6.006], [1.285, 3.019, 11.862], [7.692, 2.647, 14.498], [9.782, 3.955, 9.836], [0.819, 9.331, 6.838], [1.163, 6.054, 16.199], [2.749, 7.837, 8.354], [1.814, 3.294, 6.273], [8.274, 7.554, 9.776], [2.302, 1.797, 12.293], [2.453, 10.061, 17.67], [5.442, 3.321, 13.23], [0.245, 5.848, 12.805], [6.019, 4.172, 6.661], [0.948, 5.666, 8.612], [7.548, 0.99, 10.15], [6.126, 0.224, 9.934], [9.992, 1.498, 7.76], [9.438, 8.961, 11.571], [1.41, 1.772, 5.863], [3.604, 3.444, 10.004], [2.364, 9.515, 6.388], [7.235, 5.285, 6.516], [2.176, 8.455, 14.973], [1.988, 3.452, 10.411], [0.497, 7.825, 9.848], [8.184, 3.905, 10.372], [4.744, 4.664, 12.606], [4.112, 3.984, 8.579], [5.928, 7.349, 8.526], [10.37, 1.303, 6.179], [3.467, 5.112, 13.466], [9.774, 6.316, 11.607], [1.483, 3.366, 7.871], [7.711, 0.947, 11.779], [3.464, 10.265, 11.007], [7.208, 5.226, 10.282], [4.179, 1.952, 9.992], [8.346, 4.826, 5.4], [3.438, 9.646, 20.195], [3.541, 5.599, 22.79], [0.04, 0.348, 22.786], [6.864, 9.964, 20.136], [7.04, 8.126, 22.599], [0.097, 8.729, 16.908], [1.756, 4.157, 20.309], [3.67, 3.224, 20.414], [5.298, 4.241, 20.911], [1.673, 1.66, 21.015], [10.28, 3.989, 18.351], [0.041, 4.125, 24.175], [10.151, 1.153, 16.339], [8.789, 2.831, 24.547], [7.659, 9.543, 16.713], [1.79, 1.462, 23.069], [8.75, 4.374, 20.299], [5.29, 8.084, 24.555], [3.541, 4.123, 24.172], [3.497, 7.234, 16.84], [5.292, 1.46, 23.069], [1.835, 6.882, 21.04], [10.301, 6.338, 19.122], [5.346, 8.44, 18.802], [3.539, 2.872, 22.586], [9.368, 9.934, 15.918], [5.346, 7.03, 20.993], [1.794, 5.271, 24.606], [3.54, 0.345, 22.783], [8.79, 6.717, 23.086], [1.79, 2.831, 24.54], [4.606, 7.425, 14.386], [5.099, 0.088, 19.409], [8.791, 0.028, 24.603], [0.041, 5.601, 22.794], [6.99, 8.068, 20.449], [0.039, 9.38, 24.182], [1.589, 5.358, 18.702], [5.337, 2.589, 15.745], [5.29, 2.83, 24.541], [0.033, 2.876, 22.588], [10.388, 2.922, 20.352], [5.291, 5.27, 24.605], [0.118, 7.817, 20.472], [0.031, 8.128, 22.6], [8.788, 8.085, 24.561], [7.465, 8.012, 13.851], [7.039, 2.874, 22.587], [3.411, 1.617, 19.105], [8.79, 1.464, 23.072], [6.966, 3.297, 20.55], [5.293, 6.712, 23.083], [7.042, 4.123, 24.174], [0.246, 9.662, 20.004], [3.615, 5.841, 19.135], [1.862, 7.657, 18.798], [3.023, 6.294, 15.016], [3.54, 9.379, 24.178], [7.042, 5.599, 22.791], [1.792, 0.026, 24.6], [1.775, 0.298, 19.528], [5.289, 0.026, 24.601], [1.788, 8.084, 24.553], [8.792, 5.272, 24.607], [4.932, 5.567, 17.604], [3.574, 7.626, 20.269], [7.041, 9.378, 24.181], [2.224, 3.757, 17.667], [1.791, 6.714, 23.083], [7.041, 0.346, 22.786], [3.538, 8.124, 22.598], [8.767, 7.246, 21.036], [8.73, 0.255, 14.02], [7.78, 7.227, 18.695], [0.777, 2.56, 16.987], [8.719, 1.91, 20.884], [8.646, 5.409, 18.525], [3.985, 4.881, 16.085], [2.406, 1.786, 16.291], [1.957, 8.453, 17.036], [6.593, 4.88, 15.051], [6.702, 8.262, 17.481], [7.509, 2.562, 9.692], [0.484, 1.689, 18.764], [0.102, 3.719, 15.625], [4.342, 4.371, 11.079], [5.416, 1.698, 20.75], [6.264, 6.695, 14.372], [6.181, 6.846, 16.478], [4.087, 2.277, 17.144], [5.168, 0.772, 17.553], [9.876, 5.733, 14.167], [9.019, 5.595, 16.657], [4.705, 3.578, 18.389], [10.19, 8.75, 14.279], [6.911, 4.656, 18.593], [8.688, 9.136, 13.151], [8.641, 2.016, 13.01]]}, "structure_after_r2SCAN": {"cell_angstrom": [10.5, 10.5, 30.0], "elements": "O Si Si Si O O O Si O O O Si Si O Si O Si Si Si O Si O O Si O O O Si Si O O O O O Si O O Si O O Si O O O O Si O O Si O O O O Si O Si O O O Si Si O O Si O O O O O O O O O O O O O O O Hf O O O Hf O O O Hf O O Hf O Hf O O O O Hf O O O Hf O O Hf O O Hf Hf Hf O O O Hf O Hf O O O O O Hf Hf Hf Hf O O O Hf Hf O O Hf O O O Hf Hf Hf O Hf O O O O O Nb O Nb O O Nb O Ga O O O O O Nb O Nb O O O O O O Ga Nb", "tags": "00111100000110111001000110100110001110100111110011010100111110001101111012212111111212121221211121122221122121122121221212122111122212221121222111111111111111111111111111", "positions_angstrom": [[3.377, 3.662, 6.07], [4.443, 4.417, 7.054], [7.204, 6.524, 9.236], [10.532, 5.667, 15.781], [6.009, 6.091, 12.728], [1.529, 7.246, 13.117], [4.053, 10.207, 8.519], [3.452, 9.07, 7.516], [10.32, 10.194, 5.884], [0.429, 7.787, 7.167], [9.6, 4.135, 7.382], [2.065, 0.484, 11.52], [4.515, 0.44, 9.881], [0.727, 4.237, 5.426], [6.489, 3.668, 14.708], [10.486, 2.466, 12.34], [1.379, 8.768, 13.755], [1.226, 7.245, 8.515], [0.24, 4.218, 8.5], [1.214, 4.644, 12.606], [5.361, 7.169, 6.998], [0.87, 9.965, 8.339], [9.397, 2.346, 5.393], [9.658, 7.696, 10.722], [0.928, 0.848, 10.336], [4.699, 8.564, 6.612], [8.226, 3.653, 11.941], [9.644, 3.925, 5.795], [10.428, 0.563, 9.014], [1.57, 9.912, 12.633], [8.898, 0.282, 9.566], [4.219, 6.012, 6.931], [7.773, 5.666, 8.026], [6.551, 6.678, 6.006], [1.399, 3.194, 11.901], [7.886, 2.832, 14.528], [9.779, 3.99, 9.831], [0.819, 9.331, 6.838], [1.434, 6.384, 16.24], [2.749, 7.837, 8.354], [1.814, 3.294, 6.273], [8.308, 7.541, 9.821], [2.368, 1.918, 12.279], [2.77, 10.512, 17.768], [5.628, 3.589, 13.334], [0.434, 6.03, 12.869], [6.019, 4.172, 6.661], [0.948, 5.666, 8.612], [7.577, 1.015, 10.197], [6.145, 0.259, 9.975], [9.992, 1.498, 7.76], [9.516, 9.021, 11.59], [1.41, 1.772, 5.863], [3.701, 3.523, 10.063], [2.364, 9.515, 6.388], [7.235, 5.285, 6.516], [2.418, 8.738, 14.991], [2.08, 3.59, 10.437], [0.503, 7.844, 9.835], [8.181, 3.935, 10.351], [4.898, 4.888, 12.66], [4.112, 3.984, 8.579], [5.928, 7.349, 8.526], [10.37, 1.303, 6.179], [3.645, 5.372, 13.548], [9.902, 6.392, 11.681], [1.483, 3.366, 7.871], [7.819, 1.013, 11.817], [3.477, 10.344, 10.997], [7.189, 5.241, 10.268], [4.238, 2.01, 10.009], [8.346, 4.826, 5.4], [3.783, 10.149, 20.296], [3.916, 6.198, 22.923], [0.415, 0.947, 22.92], [7.204, 10.496, 20.238], [7.415, 8.725, 22.733], [0.446, 9.109, 16.971], [2.119, 4.677, 20.4], [4.066, 3.772, 20.526], [5.682, 4.794, 21.025], [2.018, 2.176, 21.135], [10.614, 4.467, 18.48], [0.416, 4.724, 24.309], [10.513, 1.488, 16.448], [9.164, 3.43, 24.68], [8.001, 9.91, 16.78], [2.165, 2.06, 23.203], [9.118, 4.917, 20.433], [5.665, 8.682, 24.689], [3.916, 4.722, 24.306], [3.768, 7.592, 16.919], [5.667, 2.059, 23.203], [2.214, 7.448, 21.168], [10.663, 6.834, 19.238], [5.672, 8.932, 18.876], [3.914, 3.471, 22.72], [9.696, 10.289, 15.986], [5.713, 7.598, 21.118], [2.169, 5.87, 24.74], [3.915, 0.944, 22.917], [9.166, 7.316, 23.22], [2.165, 3.43, 24.674], [4.837, 7.701, 14.452], [5.44, 0.604, 19.531], [9.166, 0.626, 24.737], [0.416, 6.2, 22.928], [7.359, 8.611, 20.57], [0.415, 9.979, 24.316], [1.935, 5.835, 18.766], [5.606, 2.985, 15.86], [5.666, 3.429, 24.675], [0.408, 3.475, 22.722], [10.768, 3.445, 20.48], [5.666, 5.869, 24.739], [0.484, 8.321, 20.588], [0.407, 8.726, 22.734], [9.163, 8.683, 24.695], [7.658, 8.26, 13.874], [7.414, 3.473, 22.72], [3.747, 2.124, 19.228], [9.165, 2.063, 23.206], [7.342, 3.832, 20.68], [5.668, 7.311, 23.217], [7.417, 4.722, 24.308], [0.614, 10.149, 20.093], [3.97, 6.312, 19.263], [2.216, 8.119, 18.873], [3.282, 6.584, 15.105], [3.916, 9.978, 24.312], [7.418, 6.198, 22.925], [2.167, 0.625, 24.734], [2.134, 0.799, 19.656], [5.664, 0.625, 24.735], [2.163, 8.683, 24.687], [9.167, 5.871, 24.741], [5.267, 6.01, 17.711], [3.943, 8.128, 20.36], [7.416, 9.977, 24.315], [2.546, 4.193, 17.755], [2.166, 7.312, 23.217], [7.416, 0.945, 22.92], [3.913, 8.723, 22.732], [9.131, 7.794, 21.155], [9.002, 0.473, 14.053], [8.1, 7.71, 18.813], [1.082, 2.954, 17.105], [9.091, 2.462, 21.023], [8.999, 5.899, 18.661], [4.367, 5.276, 16.173], [2.721, 2.235, 16.376], [2.305, 8.896, 17.117], [6.957, 5.168, 15.053], [7.004, 8.66, 17.553], [7.524, 2.575, 9.697], [0.819, 2.174, 18.894], [0.306, 4.071, 15.78], [4.446, 4.439, 11.161], [5.762, 2.257, 20.858], [6.487, 6.952, 14.408], [6.496, 7.231, 16.534], [4.365, 2.747, 17.273], [5.489, 1.251, 17.686], [10.094, 5.986, 14.25], [9.322, 6.066, 16.78], [5.04, 4.061, 18.499], [10.392, 8.946, 14.386], [7.264, 5.141, 18.715], [8.935, 9.335, 13.221], [8.749, 2.167, 13.01]]}, "run_times": ["melt and quench of 2 cells with the learned potential PET-MAD, 64 runs (170 atoms): 2,083 to 6,668 s each on 4 vCPUs (AMD EPYC, Intel Xeon).", "r²SCAN relaxation, 128 runs (170 atoms): 102 to 1,479 s each on 16 vCPUs (AMD EPYC, Intel Xeon).", "HSE06 single point, 4 runs (170 atoms): 487 to 857 s each on 16 vCPUs (AMD EPYC, Intel Xeon)."]}